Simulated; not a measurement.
{"formula": "Si", "space_group": "Fd-3m", "property": "a dopant's or impurity's charge states, levels and formation energy", "of": {"defect": "P on Si's site"}, "series": ["Guests on Si's site in Si (Fd-3m)", "P on Si's site in different crystals"], "results": {"r²SCAN": {"method": {"name": "r²SCAN supercell at one k-point, searched from several starting structures in PBEsol, corrected for its size, and set against HSE06's band edges, with the energies of the states that are stable or nearly so from a larger supercell of 128 atoms at four k-points", "program": "VASP 6.6.1 for the supercells and the alignment of the band edges, and our DFT code for the host's permittivities, gap in HSE06 and competing phases, with our own scripts for the search, the relaxations and the size correction", "known_error": "As it's run here, 16 levels of single donors were 0.12 eV from measured ones on average, or 39% of their mean depth. It gave no value for 4 more, which may be the harder ones. The tests of the method as it's run here weren't blind: the calculation, and our rules for which values count, were refined after results on those cases had been seen, though nothing was fitted to them. With earlier builds and no larger supercell, a blind test missed our pass mark on 20 donors, whose depths were 0.15 eV from measured ones on average (75% of the mean depth). Formation energies were checked only for 8 interstitial 3d metals in Si, and were 0.43 eV (16%) from measured ones on average, and mostly too low.", "formation_energies": "They are VASP's, all shifted by under 0.01 eV, which is our DFT code's difference from it on single points at a charge of +1, each with its own elements. That is because VASP's PAW files here are lighter."}, "values": {"host_band_gap_in_HSE06_eV": 1.14, "stable_charges": [1, 0], "further_charges_may_be_stable": true, "transition_levels": [{"charges": "+1/0", "rests_on": "a hydrogen-like model with r²SCAN's band mass", "above_valence_band_eV": 1.11, "below_conduction_band_eV": 0.03, "kind": "shallow donor"}], "formation_energy_with_fermi_level_at_valence_band_top_eV": {"+1": -0.3, "0": 0.81}, "formation_energy_with_fermi_level_in_mid_gap_eV": 0.27, "growth_for_these_energies": {"favours_the_defect": "most", "chemical_potentials_from_elements_at_0_K_eV": {"P": -0.36, "Si": 0.0}, "in_equilibrium_with": ["solid SiP from the Materials Project"]}}, "bader_charges": {"method": "Bader's partition of r²SCAN's density in our DFT code, on VASP's structures and spins, in units of e. They are usually much smaller than formal charges.", "doubt": "For this defect, or for many in silicon, our DFT code warned of the partition, or left some electrons in basins without a nucleus. So all these charges may be far off.", "by_the_cell's_charge": {"+1": {"guest": -1.55, "atom_that_it_replaces": 0.0, "nearest_neighbours": [{"element": "Si", "count": 4, "mean_charge": 0.25, "in_the_perfect_crystal": 0.0}]}}}, "second_code": {"method": "Our DFT code repeated the stable states in r²SCAN as single points on VASP's structures and spins, with its own PAW files and its own energies of the elements. It then searched each for a lower electronic state, with the spin free and the atoms held. The structures, the band edges, any change in a larger supercell and any hydrogen-like estimate are taken from the first calculation, so those aren't checked.", "formation_energy_from_the_elements_in_mid_gap": {"VASP_eV": -0.09, "dft_eV": -0.1}, "search_by_charge": {"+1": "It found no state more than 0.05 eV lower."}}}, "HSE06": {"method": {"name": "HSE06 supercell at one k-point, with the atoms relaxed from where r²SCAN left them after a search in PBEsol, and corrected for its size, with r²SCAN's changes of energy in a larger supercell of 128 atoms at four k-points", "program": "Our DFT code, after the semilocal runs in VASP 6.6.1, with our own scripts for the search, the relaxations and the size correction", "known_error": "As it's run here, 19 levels of single donors were 0.10 eV from measured ones on average, or 32% of their mean depth. It gave no value for 1 more, which may be the harder ones. The tests of the method as it's run here weren't blind: the calculation, and our rules for which values count, were refined after results on those cases had been seen, though nothing was fitted to them. With an earlier build of VASP, no larger supercell and the atoms held, a blind test missed our pass mark on 20 donors, whose depths were 0.13 eV from measured ones on average (59% of the mean depth)."}, "values": {"host_band_gap_eV": 1.14, "stable_charges": [1, 0], "further_charges_may_be_stable": true, "transition_levels": [{"charges": "+1/0", "rests_on": "a hydrogen-like model with r²SCAN's band mass", "above_valence_band_eV": 1.11, "below_conduction_band_eV": 0.03, "kind": "shallow donor"}]}}, "DD-RSH-CAM": {"method": {"name": "DD-RSH-CAM supercell at one k-point, with the atoms relaxed from where r²SCAN left them after a search in PBEsol, and corrected for its size, with r²SCAN's changes of energy in a larger supercell of 128 atoms at four k-points", "program": "Our DFT code, after the semilocal runs in VASP 6.6.1, with our own scripts for the search, the relaxations and the size correction", "known_error": "As it's run here, 20 levels of single donors were 0.15 eV from measured ones on average, or 50% of their mean depth, and mostly too deep. The tests of the method as it's run here weren't blind: the calculation, and our rules for which values count, were refined after results on those cases had been seen, though nothing was fitted to them. With an earlier build of VASP, no larger supercell and the atoms held, a blind test missed our pass mark on 17 donors, whose depths were 0.19 eV from measured ones on average (79% of the mean depth)."}, "values": {"host_band_gap_eV": 1.09, "stable_charges": [1, 0], "further_charges_may_be_stable": true, "transition_levels": [{"charges": "+1/0", "above_valence_band_eV": 1.05, "below_conduction_band_eV": 0.04, "doubt": "One of its states may have a widely spread carrier, so it is less sure"}]}}}, "agreement": "The functionals r²SCAN, HSE06 and DD-RSH-CAM agree that this defect can turn positive (a donor level), and that it is stable at a charge of +1 and 0. A level counts here however deep it is, and needn't dope the crystal. Further charges may be stable in each. The one level that can be compared is (+1/0): r²SCAN, HSE06 and DD-RSH-CAM put it 97%, 97% and 96% of the way up their gaps, and differ by 1% of the gap. In r²SCAN and HSE06 it is taken as shallow, with a hydrogen-like model's depth. These results aren't independent: the hybrids start from r²SCAN's structures and spins, or from each other's, and try no other charge, and r²SCAN takes HSE06's band edges.", "formation_energy_from_the_elements_in_mid_gap": {"about": "The guest comes from its element at 0 K, and any atom that it replaces returns to its own, so no compound limits their chemical potentials. The Fermi level is in the middle of HSE06's gap, and each method has its own lowest charge there. The elements have r²SCAN's structures and magnetic orders in each method, but for weak moments and moves worth under 0.05 eV, and any change that r²SCAN found in a larger supercell is added in each. Unless it's noted otherwise, the r²SCAN and rev-vdW-DF2 values are VASP's, shifted by our DFT code's difference from it on single points in r²SCAN. The HSE06 value comes from the same code and supercells as its levels, with no dispersion forces. The rev-vdW-DF2 value comes from single points in VASP on r²SCAN's structures and spins, at each charge within 0.5 eV of the lowest in r²SCAN. HSE06's and rev-vdW-DF2's formation energies haven't been checked against measurements.", "r²SCAN": {"program": "VASP, shifted towards our DFT code", "charge": 1, "energy_eV": -0.1}, "HSE06": {"program": "our DFT code", "charge": 1, "energy_eV": -0.07, "by_charge_with_fermi_level_at_valence_band_top_eV": {"+1": -0.64}}, "rev-vdW-DF2": {"program": "VASP, shifted towards our DFT code", "charge": 1, "energy_eV": -0.04}, "agreement": {"on_the_sign": "too near zero to tell", "spread_eV": 0.06}}, "explaining_quantities": {"about": "These are for the first supercell, and the charges that came out stable, except those whose energy is only an estimate. Each functional relaxes from the last one's structure, and stops once it's predicted to gain under 8 meV more (16 in r²SCAN, after its first step), so distances may be a few hundredths of an Å off its own minimum, or still the last one's. One k-point can split bonds that should be equal, by as much as 6% for a soft centre in a narrow gap, and so a splitting of that size doesn't show a real distortion. A guest's move off its site may be false too. Orbitals are Kohn–Sham ones at the supercell's one k-point, which misses the band edges, and count from that functional's own valence-band top with no correction for the cell's charge, so they aren't transition levels. The nearest atoms needn't all be bonded.", "host_band_edges_on_r²SCAN's_structure_with_the_mean_potentials_aligned": {"r²SCAN": {"valence_band_top_eV": 0.0, "conduction_band_bottom_eV": 0.79}, "HSE06": {"valence_band_top_eV": -0.26, "conduction_band_bottom_eV": 0.88}}, "host_static_permittivity_in_r²SCAN_principal_values": [11.7, 11.7, 11.7], "r²SCAN": {"moments_and_shares": "within VASP's atomic spheres", "nearest_atoms_of_the_replaced_atom_Å": {"Si": [2.35, 2.35, 2.36, 2.36]}, "by_charge": {"+1": {"no_atom_moved_in_this_functional": true, "nearest_atoms_Å": {"Si": [2.35, 2.35, 2.36, 2.36]}, "guest_off_its_site_Å": 0.01, "largest_move_of_a_host_atom_Å": 0.02, "the_cell's_moment_μB": 0, "highest_filled_orbital": {"eV": -0.24, "percent_on_the_guest": 1}, "lowest_empty_orbital": {"eV": 1.07, "percent_on_the_guest": 11}}}}, "HSE06": {"moments_and_shares": "Hirshfeld's and Voronoi's, in our DFT code", "nearest_atoms_of_the_replaced_atom_Å": {"Si": [2.35, 2.35, 2.36, 2.36]}, "by_charge": {"+1": {"no_atom_moved_in_this_functional": true, "nearest_atoms_Å": {"Si": [2.35, 2.35, 2.36, 2.36]}, "guest_off_its_site_Å": 0.01, "largest_move_of_a_host_atom_Å": 0.02, "the_cell's_moment_μB": 0, "highest_filled_orbital": {"eV": -0.31, "percent_on_the_guest": 1}, "lowest_empty_orbital": {"eV": 1.47, "percent_on_the_guest": 5}}}}, "DD-RSH-CAM": {"moments_and_shares": "Hirshfeld's and Voronoi's, in our DFT code", "nearest_atoms_of_the_replaced_atom_Å": {"Si": [2.35, 2.35, 2.36, 2.36]}, "by_charge": {"+1": {"no_atom_moved_in_this_functional": true, "nearest_atoms_Å": {"Si": [2.35, 2.35, 2.36, 2.36]}, "guest_off_its_site_Å": 0.01, "largest_move_of_a_host_atom_Å": 0.02, "the_cell's_moment_μB": 0, "highest_filled_orbital": {"eV": -0.29, "percent_on_the_guest": 1}, "lowest_empty_orbital": {"eV": 1.4, "percent_on_the_guest": 5}}, "0": {"no_atom_moved_in_this_functional": true, "nearest_atoms_Å": {"Si": [2.35, 2.35, 2.36, 2.36]}, "guest_off_its_site_Å": 0.01, "largest_move_of_a_host_atom_Å": 0.03, "the_cell's_moment_μB": 1, "moment_on_the_guest_μB": 0.06, "highest_filled_orbital": {"eV": 1.01, "percent_on_the_guest": 6}, "lowest_empty_orbital": {"eV": 1.46, "percent_on_the_guest": 4}}}}}, "structure": {"host": {"relaxed_in": "r²SCAN", "relaxed_by": "our DFT code", "origin_choice": 2, "cell": {"a": 5.444}, "sites": [["Si", "8a", 0.125, 0.125, 0.125]], "starting_structure": "a measured one from the Crystallography Open Database"}, "defect_in_r²SCAN": {"supercell_vectors_Å": [[8.167, -8.167, 0.0], [8.167, 0.0, 8.167], [0.0, -8.167, 8.167]], "the_16_nearest_atoms_from_the_guest_by_charge_Å": {"+1": [["Si", -1.36, 1.35, 1.37], ["Si", 1.35, -1.36, 1.37], ["Si", 1.36, 1.37, -1.35], ["Si", -1.37, -1.37, -1.35], ["Si", -0.02, 2.72, -2.71], ["Si", 2.72, -2.72, 0.0], ["Si", 2.72, -0.02, -2.71], ["Si", 0.01, -2.72, -2.71], ["Si", -2.72, 2.72, -0.01], ["Si", -2.72, 0.02, -2.71], ["Si", 2.73, 2.73, 0.04], ["Si", 0.02, 2.72, 2.73], ["Si", 2.72, 0.02, 2.73], ["Si", -0.02, -2.72, 2.73], ["Si", -2.73, -2.73, 0.03], ["Si", -2.72, -0.02, 2.73]]}}}, "notes": {"on all the methods": ["Charges from +1 to −1 were calculated, in a supercell of 54 atoms whose images lie 11.5 Å apart. There, at one mean-value k-point, away from Γ, VASP relaxed 18 defect structures with PBEsol, and then, with r²SCAN, the best at each charge that the defect held. A relaxation stops, often at its first step in the second functional, once it is predicted to gain under 4 meV more in the first or 8 meV in the second (16 after its first step), and that gain is counted. One that runs out of steps may have up to 50 meV left. The size correction (after Kumagai and Oba) uses a static permittivity of 11.7. Of the structures in PBEsol, 8 began from random distortions, at charges of +1 and 0. Where PBEsol left other forms near the best there, the lowest few were relaxed in r²SCAN too. That stage found no clearly lower state that is counted.", "At a charge of −1 the extra electrons spread widely from each of the search's usual starting structures that settled in PBEsol, whose conduction band lies too low. So four distorted starting structures were relaxed again at a k-point where that band lies 0.28 eV higher. None gave a settled structure with those electrons localised in the gap. A DX centre isn't ruled out.", "Only the nearest neighbours are listed, so longer bonds may be left out.", "Every value leaves out spin–orbit coupling, which in r²SCAN narrows the host's gap by 0.02 eV (2%).", "The host was relaxed with its symmetry kept. On a coarser k-mesh that both codes took, VASP's gap with the supercell's PAW files differs from our DFT code's in HSE06 by +0.010 eV (+0.9%), and in DD-RSH-CAM by +0.034 eV (+3.1%).", "DD-RSH-CAM's share of exact exchange comes from the electronic permittivity in r²SCAN, and wasn't made self-consistent. Fitted to the screening in the random-phase approximation on r²SCAN's bands, its inverse range is 1.23 Å⁻¹.", "The search can still miss a lower structure. In 91 settled defects of a random sample, twelve further random starting structures at each charge that they held lowered the least energy at some Fermi level by over 0.1 eV in 11, in r²SCAN's first supercell. The median of those falls was 0.4 eV (17% of the gap), and the largest 1.9 eV. Counting unstable charges too, 27 of 424 states fell by over 0.1 eV. This record's values include no such further random structures.", "To scale any error here, 0.1 eV is 8.8% of this crystal's gap in HSE06. The tests and other runs of ours that the methods' notes cite mostly used earlier builds of the programs."], "on r²SCAN": ["Aligned by the mean electrostatic potential, HSE06's valence-band top lies 0.26 eV below r²SCAN's, and its conduction-band bottom 0.09 eV above r²SCAN's, whose gap is 0.79 eV with the supercell's settings. Unless it is said below, a deep level stays put while those edges move, so its depth changes by that edge's shift.", "With r²SCAN, VASP also relaxed the states that are stable or nearly so in a larger supercell, of 128 atoms whose images lie 15.4 Å apart, and corrected them likewise. That changed their energies by −0.02 eV at +1 and −0.04 eV at 0. In that cell they and the perfect crystal were last relaxed with four k-points in place of one, which by itself changed their energies by up to 0.01 eV, except that a state with a trapped or a widely spread carrier kept one, and takes that change from a state without it. The results include those changes, while the structures are the first cell's. Any other charge takes the change of the nearest one that was repeated. Counting from the valence-band top, the first cell alone gave (+1/0) shallow, about 0.027 eV from the conduction-band bottom by a hydrogen-like model.", "The level (+1/0) is shallow: no deeper state of its electron was found by a search that began in PBEsol, and a hydrogen-like model with a calculated band mass of 0.28 free-electron masses binds it by roughly 0.027 eV.", "At a charge of +1, it has 4 Si at 2.36 Å, where Si had 4 Si at 2.36 Å.", "With the Fermi level at the valence-band top, the formation energy is 2.48 eV at a charge of −1. By these runs that charge is never stable, and in a larger cell the defect may not keep it.", "With the Fermi level less than 0.30 eV above the valence-band top its energy is below zero, so it would form until it had pushed the Fermi level back.", "The chemical potentials rest on energies at 0 K in r²SCAN, by our DFT code, of the elements, the host and any competing phases, each relaxed within its symmetry and searched for lower magnetic states in small cells. Those phases were picked from lists of known and predicted crystals by earlier calculations and learned potentials' estimates, so one may have been missed. Unmeasured cells that seem to be only the host with a little of the guest weren't counted."], "on HSE06": ["Our DFT code then relaxed the perfect cell and three of the defect's structures in HSE06, on the same lattice. The perfect cell's atoms hardly moved. The valence-band top is the perfect cell's highest level, moved by HSE06's step from its k-point to the true top, and the gap of 1.1 eV is HSE06's by our DFT code.", "At each structure's end our DFT code searched for a lower electronic state, with the net spin free. The atoms were held in that search, so it can miss a state that is lower only once they have moved. For the states that count it found none more than 0.03 eV lower.", "With r²SCAN, VASP also relaxed the states that are stable or nearly so in a larger supercell, of 128 atoms whose images lie 15.4 Å apart, and corrected them likewise. That changed their energies by −0.02 eV at +1 and −0.04 eV at 0. In that cell they and the perfect crystal were last relaxed with four k-points in place of one, which by itself changed their energies by up to 0.01 eV, except that a state with a trapped or a widely spread carrier kept one, and takes that change from a state without it. HSE06 wasn't run in that cell, and its energies at those charges are given the same changes. Any other charge takes the change of the nearest one that was repeated.", "As the Fermi level rises through the gap, the defect's charge goes from +1 to 0. (+1/0) is shallow: no deeper state of its electron was found, and a hydrogen-like model with a calculated band mass of 0.28 free-electron masses binds it by roughly 0.027 eV. No negative state was found to be stable in the gap (though the crossing (+1/−1) lies only 0.19 eV inside the conduction band).", "Counting from the valence-band top, the study from r²SCAN's energies, in the same gap, has (+1/0) shallow, about 0.027 eV from the conduction-band bottom by a hydrogen-like model.", "At a charge of +1, it has 4 Si at 2.36 Å, where Si had 4 Si at 2.36 Å.", "The defect's own relaxation in HSE06 gained 0.00 eV at +1, 0.00 eV at 0 and 0.00 eV at −1.", "A shallow level's depth isn't the hybrid's own, since the model takes the mass and permittivity that the study in r²SCAN used."], "on DD-RSH-CAM": ["Our DFT code then relaxed the perfect cell and three of the defect's structures in DD-RSH-CAM, on the same lattice. The perfect cell's atoms hardly moved. The valence-band top is the perfect cell's highest level, moved by DD-RSH-CAM's step from its k-point to the true top, and the gap of 1.1 eV is DD-RSH-CAM's by our DFT code. DD-RSH-CAM's share of exact exchange falls from 100% at short range to 8% at long range, which is the inverse of the crystal's electronic permittivity, and is half way between at 0.4 Å.", "A carrier is widely spread in the hybrid. Such an electron's level is less sure.", "At each structure's end our DFT code searched for a lower electronic state, with the net spin free. The atoms were held in that search, so it can miss a state that is lower only once they have moved. For the states that count it found none more than 0.03 eV lower.", "With r²SCAN, VASP also relaxed the states that are stable or nearly so in a larger supercell, of 128 atoms whose images lie 15.4 Å apart, and corrected them likewise. That changed their energies by −0.02 eV at +1 and −0.04 eV at 0. In that cell they and the perfect crystal were last relaxed with four k-points in place of one, which by itself changed their energies by up to 0.01 eV, except that a state with a trapped or a widely spread carrier kept one, and takes that change from a state without it. DD-RSH-CAM wasn't run in that cell, and its energies at those charges are given the same changes. Any other charge takes the change of the nearest one that was repeated.", "As the Fermi level rises through the gap, the defect's charge goes from +1 to 0. (+1/0) lies 1.05 eV above the valence-band top and 0.04 eV below the conduction-band bottom. No negative state was found to be stable in the gap (though the crossing (0/−1) lies only 0.31 eV inside the conduction band).", "Counting from the valence-band top, the study from r²SCAN's energies, in HSE06's gap of 1.1 eV, has (+1/0) shallow, about 0.027 eV from the conduction-band bottom by a hydrogen-like model.", "At a charge of +1, it has 4 Si at 2.36 Å, where Si had 4 Si at 2.36 Å. At a charge of 0, with one unpaired electron and 38% of the atoms' spin on six Si and one P, it has 4 Si at 2.35 Å, where Si had 4 Si at 2.36 Å.", "The defect's own relaxation in DD-RSH-CAM gained 0.00 eV at +1, 0.00 eV at 0 and 0.00 eV at −1. At a charge of 0 a carrier has a wide orbital, which in so small a cell gains up to 0.16 eV too much by exchange with itself, so it may be bound that much less."]}, "run_times": ["HSE06 single point, with a search for lower states, in our DFT code (54 atoms): 11 s on one H100.", "HSE06 relaxation, with a search for lower states, in our DFT code, 4 runs (54 atoms): 10 to 21 s each on one H200.", "HSE06 band edges of the host in our DFT code (2 atoms): 4 s on 16 vCPUs (AMD EPYC).", "DD-RSH-CAM single point, with a search for lower states, in our DFT code (54 atoms): 16 s on one H100.", "DD-RSH-CAM relaxation, with a search for lower states, in our DFT code, 2 runs (54 atoms): 11 to 19 s each on one H100.", "DD-RSH-CAM band edges of the host in our DFT code (2 atoms): 5 s on 16 vCPUs (AMD EPYC).", "DD-RSH-CAM relaxation, with a search for lower states, in our DFT code, 2 runs (54 atoms): 14 to 34 s each on one H200.", "HSE06 single point of a reference in our DFT code, 2 runs (2 to 4 atoms): 7 to 9 s each on 8 vCPUs (AMD EPYC).", "r²SCAN single point, with a search for lower states, in our DFT code, 2 runs (54 atoms): 32 s each on 8 vCPUs (AMD EPYC).", "r²SCAN single point of a reference in our DFT code, 2 runs (2 to 4 atoms): 2 to 3 s each on 8 vCPUs (AMD EPYC)."]}